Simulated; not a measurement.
{"material": "amorphous SiO₂/largely crystalline HfO₂ with an oxide layer of Ra", "family": "dipole layers between amorphous silica and largely crystalline hafnia", "design": {"dopant": "Ra", "codopant": null, "share": 50}, "added_cations_1e14_per_cm2": {"Ra": 7.26}, "method": "Learned potentials made this structure. NEP89 quenched the two films, and PET-MAD relaxed them, and then, with every mass set to 25 u, melted the middle of the stack at 5000 K, held it at 3200 K for 4.5 ps, cooled it to 1400 K in 9 ps and then to 100 K, and relaxed it. r²SCAN at 500 eV (PAW, Γ point, dipole correction) then relaxed it for up to 12 steps, towards 0.12 eV/Å. Atoms tagged 0 stayed where the potentials put them, and those tagged 2 moved as one body. The undoped stacks' and crystalline oxides' values were calculated beforehand in the DFT code, with the same PAW files. A threshold shift is the vacuum step of a blank, which is the same stack with a layer of HfO₂, less this stack's.", "check_against_measurements": "This method missed its check: for six elements, differences between mean shifts were 0.32 V off, where 0.25 was allowed and predicting no change gives 0.44. That supports a large change's direction, and not its size. The other quantities are unchecked. No measured shift was compared for Ra.", "limits": "There is no silicon channel, gate metal or fixed charge, and the layer was put at the interface by hand. The potentials have no explicit long-range electrostatics. PET-MAD's energies favour large dipoles more than r²SCAN's do, so it probably exaggerates differences between layers. The slab's free faces can set its gap. The melt's height is fixed by an assumed volume for each oxide, which the added thickness mostly repeats.", "note": "This is one small glass. Its step scatters from glass to glass by 0.6 to 1.2 V, depending on the layer, so only the mean of many is a prediction. A state's shares are as the DFT code divides it among the atoms, and another division would give other shares.", "zero_of_the_shifts": "The blank only adds HfO₂ to HfO₂, which should shift nothing, yet its vacuum step lies 0.26 ± 0.05 V from that of the stack with no layer, for an unknown cause. So the zero of these shifts is unsure by about that much, and those from the blank were mostly more negative than the measured ones.", "threshold_shift_of_all_cells_V": {"mean": -1.057, "standard_error": 0.083, "cells": 127, "mean_from_the_stack_with_no_layer": -0.793}, "r2SCAN": {"vacuum_step_hafnia_less_silica_eV": -0.305, "slab_gap_eV": 4.093, "highest_filled_state_shares": {"O": 0.88, "Si": 0.0, "Hf": 0.04, "Ra": 0.08}, "lowest_empty_state_shares": {"O": 0.59, "Si": 0.06, "Hf": 0.25, "Ra": 0.1}, "threshold_shift_V": -1.112, "largest_force_left_eV_per_angstrom": 0.12, "dopants": {"Ra": {"effective_coordination_number": 6.04, "oxygen_bond_angstrom": 2.816, "share_of_its_oxygens_on_Si": 0.44, "share_of_its_oxygens_on_Hf": 0.64}}, "Si_O_Si_bridges": 44, "oxygens_on_one_Si": 9, "O_O_bonds": 0}, "structure_from_the_learned_potentials": {"cell_angstrom": [10.5, 10.5, 30.0], "elements": "O O O O O O Si O O O O O Si Si O O Si O O Si O O Si Si O O O Si O Si Si O O O O O Si O O O Si O O Si Si Si O Si Si Si Si Si O O Si Si O O O O O Si O O Si O O O O O O O Hf O Hf Hf O Hf Hf Hf O Hf O O O O O O O Hf Hf O Hf Hf O O O O Hf O O O Hf O O O O Hf O O O O O Hf O O O Hf Hf Hf O Hf O O O Hf Hf O O O O O O O O O O Hf Hf O O O Hf O Ra O O Ra Ra O O Ra O O Ra Ra O Ra O Ra", "tags": "1101110100001111010000111111010101100110101000101111100111111001100000012111212122221221212121112122112121121112211121111222212211221222212111221111111111111111", "positions_angstrom": [[4.371, 5.572, 10.814], [3.121, 3.623, 12.147], [5.738, 10.232, 6.218], [3.37, 8.499, 12.606], [1.752, 7.446, 14.552], [3.229, 10.379, 10.647], [6.43, 6.566, 7.446], [1.626, 10.137, 12.828], [1.25, 0.537, 7.331], [0.655, 1.933, 5.211], [3.642, 8.702, 6.656], [6.142, 5.999, 8.968], [9.996, 2.24, 13.63], [5.037, 6.746, 9.949], [10.035, 1.422, 9.048], [3.865, 8.5, 15.756], [0.728, 7.141, 7.847], [2.26, 1.901, 9.359], [9.621, 7.134, 5.3], [8.644, 1.46, 8.185], [10.139, 5.967, 7.605], [3.02, 0.403, 5.538], [2.38, 7.327, 13.038], [6.51, 1.567, 10.252], [9.796, 9.026, 13.231], [6.938, 2.32, 11.576], [6.669, 10.422, 10.378], [8.636, 7.975, 12.716], [0.461, 9.756, 5.105], [2.649, 7.516, 15.992], [0.999, 1.764, 8.368], [3.272, 5.987, 13.169], [2.16, 6.698, 7.195], [0.818, 7.263, 9.454], [1.138, 2.522, 13.8], [4.944, 6.432, 6.732], [1.363, 0.512, 5.714], [4.918, 1.863, 9.965], [5.073, 10.108, 12.409], [7.773, 0.113, 7.959], [3.618, 0.991, 9.524], [8.379, 9.39, 5.789], [8.255, 3.599, 16.737], [7.14, 9.61, 6.846], [4.124, 10.233, 6.595], [3.674, 7.267, 7.367], [3.391, 1.178, 13.033], [10.28, 2.947, 6.195], [0.231, 7.8, 10.826], [6.151, 9.352, 11.482], [0.126, 10.119, 12.291], [2.738, 2.629, 13.402], [9.196, 7.364, 11.247], [0.056, 8.493, 7.252], [9.87, 8.713, 5.799], [3.322, 10.16, 12.286], [8.338, 6.743, 13.665], [7.526, 2.242, 9.116], [9.284, 3.611, 13.26], [7.347, 8.935, 12.503], [3.578, 3.147, 14.647], [9.252, 5.818, 6.248], [8.962, 2.128, 6.733], [5.731, 7.906, 10.836], [4.144, 4.903, 12.294], [9.746, 4.379, 5.604], [3.961, 7.389, 8.962], [6.796, 8.162, 7.509], [7.65, 5.815, 6.654], [4.055, 0.388, 8.089], [0.745, 3.134, 7.511], [0.155, 9.431, 10.818], [5.209, 6.683, 23.364], [6.499, 1.187, 16.202], [3.647, 8.333, 20.775], [8.203, 1.596, 16.828], [5.208, 2.799, 24.838], [6.893, 7.895, 20.792], [3.459, 4.095, 24.468], [1.645, 6.578, 18.49], [1.709, 2.8, 24.84], [6.96, 9.346, 24.465], [10.459, 0.316, 23.079], [6.959, 2.845, 22.883], [6.735, 8.598, 16.796], [5.211, 8.051, 24.836], [5.209, 10.491, 24.89], [8.254, 9.072, 19.797], [3.457, 2.844, 22.883], [1.731, 0.812, 19.315], [3.459, 9.345, 24.465], [9.0, 10.19, 17.495], [6.957, 4.095, 24.468], [9.054, 0.503, 19.571], [1.833, 1.926, 21.113], [1.623, 7.148, 20.934], [3.459, 0.317, 23.076], [1.134, 7.152, 12.017], [8.707, 6.681, 23.366], [10.462, 8.096, 22.879], [3.05, 4.659, 19.678], [8.597, 1.577, 21.224], [10.459, 9.343, 24.467], [2.776, 9.729, 19.822], [3.46, 5.568, 23.079], [0.786, 4.959, 17.926], [2.13, 0.735, 17.364], [1.708, 6.681, 23.363], [3.628, 7.226, 19.067], [5.615, 4.836, 17.748], [7.984, 4.15, 19.761], [8.709, 8.05, 24.837], [8.708, 10.492, 24.895], [6.906, 2.643, 20.667], [5.413, 4.073, 20.601], [7.389, 1.577, 18.873], [10.46, 2.843, 22.886], [8.242, 8.196, 17.834], [10.333, 8.131, 20.733], [3.66, 2.915, 20.772], [0.204, 10.036, 20.262], [5.21, 1.432, 23.365], [3.46, 8.094, 22.881], [1.709, 5.241, 24.891], [5.208, 5.241, 24.892], [7.577, 4.951, 18.003], [1.709, 1.431, 23.367], [8.71, 2.8, 24.84], [5.43, 9.202, 20.446], [5.229, 1.616, 21.236], [8.705, 5.241, 24.894], [6.958, 5.567, 23.078], [10.28, 7.385, 18.896], [6.962, 8.096, 22.88], [1.708, 8.05, 24.834], [6.961, 0.319, 23.077], [1.71, 10.491, 24.893], [4.83, 5.616, 19.441], [10.458, 4.095, 24.47], [3.518, 1.913, 19.111], [5.172, 6.742, 21.217], [8.744, 6.956, 21.293], [8.711, 1.433, 23.369], [10.457, 5.568, 23.08], [5.871, 6.82, 15.028], [1.478, 8.011, 17.036], [2.954, 6.067, 16.633], [4.877, 10.221, 17.814], [2.852, 3.402, 17.042], [9.904, 1.05, 12.485], [8.444, 6.411, 16.881], [7.882, 4.687, 11.32], [9.434, 1.639, 15.061], [6.884, 6.814, 19.058], [10.168, 5.375, 15.219], [0.765, 10.173, 15.681], [10.384, 1.76, 18.797], [0.014, 4.025, 20.445], [5.586, 4.698, 12.955], [5.925, 2.021, 13.879]]}, "structure_after_r2SCAN": {"cell_angstrom": [10.5, 10.5, 30.0], "elements": "O O O O O O Si O O O O O Si Si O O Si O O Si O O Si Si O O O Si O Si Si O O O O O Si O O O Si O O Si Si Si O Si Si Si Si Si O O Si Si O O O O O Si O O Si O O O O O O O Hf O Hf Hf O Hf Hf Hf O Hf O O O O O O O Hf Hf O Hf Hf O O O O Hf O O O Hf O O O O Hf O O O O O Hf O O O Hf Hf Hf O Hf O O O Hf Hf O O O O O O O O O O Hf Hf O O O Hf O Ra O O Ra Ra O O Ra O O Ra Ra O Ra O Ra", "tags": "1101110100001111010000111111010101100110101000101111100111111001100000012111212122221221212121112122112121121112211121111222212211221222212111221111111111111111", "positions_angstrom": [[4.672, 5.803, 11.048], [3.511, 3.812, 12.34], [5.738, 10.232, 6.218], [3.536, 8.59, 12.334], [2.116, 7.857, 14.545], [3.352, 10.504, 10.622], [6.43, 6.566, 7.446], [1.877, 10.257, 12.927], [1.25, 0.537, 7.331], [0.655, 1.933, 5.211], [3.642, 8.702, 6.656], [6.142, 5.999, 8.968], [10.29, 2.456, 13.621], [5.132, 6.874, 9.956], [10.047, 1.389, 9.028], [4.302, 9.212, 15.419], [0.728, 7.141, 7.847], [2.291, 1.954, 9.306], [9.621, 7.134, 5.3], [8.644, 1.46, 8.185], [10.139, 5.967, 7.605], [3.02, 0.403, 5.538], [2.596, 7.519, 13.02], [6.57, 1.752, 10.272], [9.961, 9.24, 13.276], [6.889, 2.578, 11.578], [6.865, 10.632, 10.463], [8.864, 8.136, 12.775], [0.461, 9.756, 5.105], [3.205, 8.128, 15.804], [0.999, 1.764, 8.368], [3.418, 6.164, 13.31], [2.16, 6.698, 7.195], [0.862, 7.338, 9.447], [1.424, 2.735, 13.741], [4.944, 6.432, 6.732], [1.363, 0.512, 5.714], [4.994, 1.97, 9.846], [5.247, 10.18, 12.397], [7.773, 0.113, 7.959], [3.684, 1.092, 9.493], [8.379, 9.39, 5.789], [9.122, 4.15, 16.95], [7.14, 9.61, 6.846], [4.124, 10.233, 6.595], [3.674, 7.267, 7.367], [3.632, 1.319, 12.916], [10.28, 2.947, 6.195], [0.419, 7.928, 10.87], [6.337, 9.466, 11.456], [0.377, 10.27, 12.375], [3.038, 2.724, 13.462], [9.38, 7.54, 11.294], [0.056, 8.493, 7.252], [9.87, 8.713, 5.799], [3.514, 10.278, 12.246], [8.663, 6.925, 13.772], [7.587, 2.315, 9.088], [9.577, 3.813, 13.235], [7.472, 8.945, 12.511], [3.755, 2.943, 14.862], [9.252, 5.818, 6.248], [8.962, 2.128, 6.733], [5.91, 8.136, 10.602], [4.432, 5.142, 12.54], [9.746, 4.379, 5.604], [3.961, 7.389, 8.962], [6.796, 8.162, 7.509], [7.65, 5.815, 6.654], [4.055, 0.388, 8.089], [0.745, 3.134, 7.511], [0.441, 9.56, 10.895], [6.261, 7.367, 23.632], [6.982, 1.956, 16.474], [4.579, 8.846, 21.025], [8.774, 2.166, 16.962], [6.26, 3.483, 25.105], [7.894, 8.556, 21.01], [4.511, 4.779, 24.735], [2.636, 7.118, 18.351], [2.761, 3.484, 25.108], [8.012, 10.03, 24.733], [11.511, 1.0, 23.347], [8.011, 3.529, 23.151], [7.512, 9.13, 16.958], [6.263, 8.735, 25.103], [6.261, 11.175, 25.157], [9.123, 9.707, 19.897], [4.509, 3.528, 23.15], [2.664, 1.391, 19.624], [4.511, 10.03, 24.733], [9.77, 10.871, 17.642], [8.009, 4.779, 24.735], [9.992, 1.136, 19.72], [2.879, 2.523, 21.424], [2.719, 7.752, 21.489], [4.511, 1.001, 23.343], [1.311, 7.234, 12.054], [9.759, 7.365, 23.633], [11.514, 8.78, 23.146], [4.098, 5.154, 19.941], [9.599, 2.171, 21.454], [11.511, 10.027, 24.734], [3.6, 10.203, 20.13], [4.512, 6.252, 23.346], [1.909, 5.417, 17.94], [3.031, 1.219, 17.697], [2.76, 7.365, 23.631], [4.502, 7.725, 19.26], [6.571, 5.511, 17.961], [9.036, 4.784, 19.959], [9.761, 8.734, 25.104], [9.76, 11.176, 25.162], [7.964, 3.275, 20.896], [6.458, 4.67, 20.831], [8.303, 2.234, 19.093], [11.512, 3.527, 23.153], [9.034, 8.821, 17.972], [11.465, 8.69, 21.003], [4.701, 3.456, 21.009], [1.081, 10.603, 20.476], [6.262, 2.116, 23.632], [4.512, 8.778, 23.148], [2.761, 5.925, 25.158], [6.26, 5.925, 25.16], [8.558, 5.576, 18.223], [2.761, 2.115, 23.635], [9.762, 3.485, 25.108], [6.345, 9.755, 20.643], [6.306, 2.251, 21.525], [9.757, 5.925, 25.161], [8.009, 6.251, 23.345], [11.478, 7.787, 19.266], [8.014, 8.78, 23.147], [2.76, 8.734, 25.102], [8.013, 1.003, 23.345], [2.762, 11.175, 25.16], [5.818, 6.193, 19.725], [11.51, 4.779, 24.737], [4.511, 2.407, 19.39], [6.182, 7.341, 21.465], [9.785, 7.675, 21.555], [9.763, 2.117, 23.636], [11.509, 6.252, 23.347], [6.399, 7.282, 15.33], [2.156, 8.568, 16.984], [3.841, 6.786, 16.476], [5.54, 10.66, 18.018], [4.116, 3.924, 17.206], [10.186, 1.23, 12.509], [9.463, 7.024, 17.143], [7.95, 4.926, 11.575], [9.794, 1.939, 15.101], [7.87, 7.424, 19.299], [10.74, 5.592, 15.212], [1.628, 10.979, 15.831], [11.398, 2.379, 19.142], [1.11, 4.697, 20.672], [5.818, 4.983, 13.302], [6.195, 1.872, 13.962]]}, "run_times": ["melt and quench of 2 cells with the learned potential PET-MAD, 64 runs (160 atoms): 1,939 to 7,159 s each on 4 vCPUs (AMD EPYC, Intel Xeon).", "r²SCAN relaxation, 127 runs (160 atoms): 325 to 2,593 s each on 16 vCPUs (AMD EPYC, Intel Xeon).", "HSE06 single point, 4 runs (160 atoms): 514 to 801 s each on 16 vCPUs (AMD EPYC, Intel Xeon)."]}